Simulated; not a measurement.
{"formula": "Ag3CrBr2F6", "space_group": "P-1", "property": "electric field gradients and quadrupole couplings", "method": {"name": "r²SCAN+U (U = 1 eV on Cr)", "program": "dft", "known_error": "In our tests on 74 crystals, none a known magnet or with a U, 83 quadrupole couplings lay typically 10% from the measured ones, but small ones can be far off, and in four salts with nearly degenerate d orbitals Fe's Mössbauer splittings were mostly 1.6 to 3 times too large."}, "notes": ["The gradients are for atoms at rest. Vzz is the tensor's principal value of largest size. A coupling is the size of eQVzz/h, for the isotope's tabulated quadrupole moment Q (Stone, IAEA, INDC(NDS)-0833, 2021). A site's number counts its element's sites in the structure's order.", "The gradients are those of the magnetic state, whose order, uneven filling of the orbitals or slight distortion can give a site a gradient or an asymmetry that the structure's symmetry forbids. Where it makes a site's atoms differ, the largest is given. An NQR line leaves out the hyperfine field of that order, which would split it.", "The remaining notes are on the crystal's structure and ground state.", "r²SCAN+U can choose the wrong magnetic order, or give one to a crystal that really has none.", "With a U, an order of the d orbitals can distort a crystal far more than it really does."], "caution": "Some of these results are doubtful; see the notes after them.", "structure": {"cell": {"a": 4.955, "b": 6.268, "c": 7.142, "alpha": 64.63, "beta": 86.85, "gamma": 87.81}, "sites": [["Ag", "1a", 0, 0, 0], ["Ag", "1c", 0, 0.5, 0], ["Ag", "1f", 0.5, 0, 0.5], ["Cr", "1g", 0, 0.5, 0.5], ["Br", "2i", 0.3765, 0.1877, 0.1169], ["F", "2i", 0.2009, 0.2135, 0.6194], ["F", "2i", 0.2007, 0.6369, 0.6261], ["F", "2i", 0.2184, 0.6116, 0.2678]], "relaxed_in": "r²SCAN+U (U = 1 eV on Cr)", "starting_structure": "a calculated one from the Alexandria database"}, "values": {"sites": {"Ag1": {"Vzz_1e21_V_per_m2": 5.87, "asymmetry": 0.91}, "Ag2": {"Vzz_1e21_V_per_m2": -5.47, "asymmetry": 0.86}, "Ag3": {"Vzz_1e21_V_per_m2": -5.77, "asymmetry": 0.92}, "Cr": {"Vzz_1e21_V_per_m2": -6.01, "asymmetry": 0.27, "isotope": "53Cr", "quadrupole_coupling_size_MHz": 21.8, "highest_NQR_line_MHz": 11.0}, "Br": {"Vzz_1e21_V_per_m2": 24.4, "asymmetry": 0.36, "Vzz_axis": "at 44° to its shortest bond (to Ag)", "isotope": "79Br", "quadrupole_coupling_size_MHz": 182, "highest_NQR_line_MHz": 92.9}, "F1": {"Vzz_1e21_V_per_m2": 10.3, "asymmetry": 0.8}, "F2": {"Vzz_1e21_V_per_m2": -8.9, "asymmetry": 0.96}, "F3": {"Vzz_1e21_V_per_m2": 7.34, "asymmetry": 0.64}}}, "ground_state": {"method": "r²SCAN+U", "program": "dft", "energy_above_hull_meV_per_atom": 24, "magnetic_order": "antiferromagnetic"}, "notes_on_the_results": {"notes": ["By Löwdin's projections, Br's p orbital along the axis of Vzz holds 1.67 electrons, and the two across it 1.84 each on average. These counts move charge from anions to cations, so they compare only between sites with like neighbours, and to about 0.03 electron. In our tests an imbalance of under 0.2 electron followed the gradient poorly.", "At Ag1, Ag2, Ag3, Cr, F1, F2 and F3, a coarser mesh of k-points may change the gradient by up to a quarter, or by 0.04 × 10²¹ V/m² where it is small.", "Where the asymmetry is near 1, Vzz's sign and axis say little.", "The remaining notes are on the crystal's structure and ground state.", "The crystal's relaxation began in space group C2/m with 12 atoms in the primitive cell, and didn't keep that symmetry.", "Against the structure on which the magnetic orders were first compared, the lowest one's relaxation strains the crystal by up to 3.9% and shifts atoms by up to 0.10 Å.", "The electrons with a U may settle in several states, and this is the lowest that a search found in this cell.", "The crystal comes out as a metal with its U, which suits insulators: a U favours moments, and an order of charges or orbitals that would open a gap can be missed."]}, "run_times": {"this_property": ["r²SCAN+U single point with electric field gradients, 2 runs (24 atoms, spin-polarised): 1.8 min (252 k-points) and 24 min (504 k-points) on 16 vCPUs (Intel Xeon).", "r²SCAN+U single point (24 atoms, 288 k-points, spin-polarised): 5.2 min on 16 vCPUs (Intel Xeon).", "Together these used 8.2 vCPU-hours."]}}